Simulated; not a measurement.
{"formula": "BaTeO3", "space_group": "P2_1/m", "property": "point defect", "of": {"defect": "interstitial H"}, "method": {"name": "HSE06 supercell at one k-point, with the atoms held where r²SCAN left them after a search in PBEsol, and corrected for its size", "program": "VASP 6.6.1, with our DFT code for the band gap and the permittivities, and pydefect 0.10.1 for the correction", "known_error": "This sort of defect wasn't checked systematically, but donors' levels deeper than 0.1 eV were 0.3 eV from measured ones on average, and anion vacancies' 0.5 eV."}, "notes": ["Charges from +1 to −1 were calculated, in a supercell of 60 atoms whose images lie 11.2 Å apart. There, at one mean-value k-point, away from Γ, VASP relaxed twelve defect structures with PBEsol, and then, with r²SCAN, the best at each charge that the defect held. A relaxation stops, often at its first step in the second functional, once it is predicted to gain under 4 meV more in the first or 8 meV in the second, and that gain is counted. One that runs out of steps may have up to 50 meV left. The size correction (after Kumagai and Oba) uses a static permittivity of 8.9 to 19.6 by axis.", "VASP then ran HSE06 on three of the defect's structures and on the perfect cell, with the atoms held. Those are the states that were stable in r²SCAN or might become so, and the hybrid hasn't tested any other charge. The valence-band top is the perfect cell's highest level, moved by r²SCAN's step from its k-point to the true top, and the gap of 3.9 eV is HSE06's by our DFT code. These values leave out spin–orbit coupling, which hardly changes the ground state's gap.", "Only its likeliest places were calculated, so a lower one may have been missed. Only the nearest neighbours are listed, so longer bonds may be left out.", "The remaining notes are on the crystal's structure and ground state.", "The gap in r²SCAN is typically 20 to 30% too narrow, by our tests."], "caution": "Some of these results are doubtful; see the notes after them.", "structure": {"cell": {"a": 4.638, "b": 5.937, "c": 7.102, "beta": 106.33}, "sites": [["Ba", "2e", 0.1608, 0.25, 0.3107], ["Te", "2e", 0.4292, 0.25, 0.8505], ["O", "2e", 0.8453, 0.25, 0.8872], ["O", "4f", 0.3223, 0.0123, 0.672]], "relaxed_in": "r²SCAN", "starting_structure": "a measured one from the Crystallography Open Database"}, "values": {"host_band_gap_eV": 3.9, "stable_charges": null, "transition_levels": [{"charges": "+1/-1", "above_valence_band_eV": null, "below_conduction_band_eV": null}]}, "ground_state": {"method": "r²SCAN", "program": "our DFT code", "energy_above_hull_meV_per_atom": 0, "magnetic_order": "none"}, "repeats": [{"of": "the study of a defect in HSE06", "report": ["Where the record gives no value, any figure that this repeat has for it isn't a value either.", "Our DFT code repeated one HSE06 run for each charge that counts, on the structure that was picked from VASP's runs, with its own PAW files. Counting from the valence-band top, it has (+1/−1) unsettled at 3.26 eV (unsettled at 3.27 eV). VASP's values are in brackets. The gap, the step from the supercell's k-point to the true valence-band top and the permittivity weren't repeated. Our DFT code's orbitals weren't examined, so VASP's runs decide which states count.", "These further numbers aren't settled. A state at a charge of 0 isn't counted, since a carrier is bound less than in r²SCAN with its self-interaction taken out. If it is counted, then by our DFT code's own states, at +1, 0 and −1, the metastable (+1/0) lies 0.37 eV below the conduction-band bottom.", "The repeat doesn't remove any doubt that the notes give."], "run_times": {"this_calculation": ["Our DFT code, HSE06 single point, 4 runs (1 k-point): from 41 s (61 atoms, charged cell) to 1.8 min (61 atoms, spin-polarised) on 16 vCPUs (AMD EPYC), summing to 4.1 min.", "pydefect, finite-size charge corrections, 2 runs: 2 to 3 s each on 4 vCPUs (AMD EPYC).", "Our DFT code, r²SCAN single point with band energies (10 atoms, 108 k-points, bands at 26 k-points): 16 s on 4 vCPUs (AMD EPYC).", "Together these used 67 vCPU-minutes."]}}], "notes_on_the_results": {"notes": ["As the Fermi level rises through the gap, the defect's charge seems to go from +1 to −1. (+1/−1) isn't settled: at a charge of 0, the study in r²SCAN, with self-interaction taken out, traps its electron, and the hybrid binds it less than that study does, and by under 0.6 eV if at all, on a structure from that study. Whatever that state's energy, the charges +1 and −1 cross 3.27 eV above the valence-band top and 0.62 eV below the conduction-band bottom, so the donor level is at least that deep. The charge of −1 may not be stable at all, since the state at a charge of 0 may lie lower.", "Counting from the valence-band top, the study from r²SCAN's energies, in the same gap, has (+1/0) at 3.03 eV; (0/−1) unsettled at 3.23 eV. That study's energy at a charge of 0 isn't plain r²SCAN's, whose self-interaction tends to spread a carrier. The trapped electron's energy is taken from its orbital, as calculated in the same structure without that carrier. Not all of that study's levels are settled.", "At a charge of +1, it has 1 O at 0.99 Å. At a charge of −1, it has 2 Te at 1.96 to 2.02 Å.", "With self-interaction taken out, the study in r²SCAN traps an electron 0.86 eV from the conduction-band bottom, at a charge of 0. Methods can differ by half an eV or more on such a carrier, even on one structure.", "These further numbers aren't settled. A state at a charge of 0 isn't counted, since a carrier is bound less than in r²SCAN with its self-interaction taken out. If it is counted, then by HSE06's own states, at +1, 0 and −1, the metastable (+1/0) lies 0.36 eV below the conduction-band bottom.", "HSE06 often makes so wide a gap too narrow, by a few tenths of an eV or, in the widest, by over 2 eV, so levels may lie further from one edge or both than is given, and one just inside the true gap may be missed."]}, "run_times": {"this_property": ["Our DFT code, r²SCAN single point (10 atoms, 48 k-points): 10 s on 4 vCPUs (Intel Xeon 6975P-C).", "Our DFT code, HSE06 single point with band energies (10 atoms, 36 k-points, bands at 4 k-points): 57 s on 16 vCPUs (AMD EPYC).", "Our DFT code, r²SCAN single point with band energies (10 atoms, 108 k-points, bands at 4 k-points): 12 s on 4 vCPUs (AMD EPYC).", "Our DFT code, r²SCAN DFPT Γ-point phonons, permittivity and Born charges with their ground state (10 atoms, 48 k-points, further k-points of its own for the field's response): 4.5 min on 4 vCPUs (AMD EPYC 7R43).", "Our DFT code, r²SCAN DFPT Γ-point phonons with their ground state (10 atoms, 200 k-points): 18 s on 16 vCPUs (AMD EPYC 9R45).", "pydefect, finite-size charge corrections, 20 runs: 2 to 3 s each on 4 vCPUs, summing to 43 s.", "Its runs, timed or not, include those on the perfect crystal, and the semilocal search for the defect's structures."]}}